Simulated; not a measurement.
{"formula": "P", "space_group": "P2/m", "property": "one free layer's structure and bands, and the energy to peel it off the crystal", "method": {"name": "r²SCAN+rVV10, with HSE06 for the gap that is marked so", "program": "dft", "known_error": "In our tests its exfoliation energies lay within the wide scatter of measurements for three crystals and 35% under the one measurement for a fourth, the gaps of 11 monolayers were on average a fifth narrower than tunnelling spectra give on a substrate (which itself narrows them), and the ionisation energies of three dichalcogenides were within 0.15 eV of the usual values on a substrate, so that with the narrow gaps their affinities came out 0.4 to 0.6 eV too large, while wide-gap BN's ionisation energy was 1.5 eV too small. Those tests were all without HSE06."}, "notes": ["The layer's values leave out spin–orbit coupling.", "The layer was relaxed with about 14 Å of vacuum between its images, keeping its symmetry, and wasn't tested for distortions or unstable vibrations. Its cell is converged to about 0.3% by its stress, with any steps made between relaxations in fixed cells.", "The space group and the ground state are the bulk crystal's, as are the sizes of the errors in the later notes, though their warnings about the method hold for the layer too."], "caution": "Some of these results are doubtful; see the notes after them.", "structure": {"free_layer": {"layer_group_in_its_standard_setting": "pman", "cell": {"a": 3.287, "b": 4.587, "gamma": 90.0}, "columns": ["element", "x", "y", "height_Å"], "atoms": [["P", 0.0, 0.0897, -1.045], ["P", 0.5, 0.4103, -1.045], ["P", 0.0, 0.9103, 1.045], ["P", 0.5, 0.5897, 1.045]], "relaxed_in": "r²SCAN+rVV10"}, "bulk_crystal": {"cell": {"a": 4.509, "b": 3.294, "c": 5.604, "beta": 103.94}, "sites": [["P", "2m", 0.0298, 0, 0.306], ["P", "2n", 0.3572, 0.5, 0.3055]], "relaxed_in": "r²SCAN+rVV10", "starting_structure": "a calculated one from the Alexandria database"}}, "values": {"exfoliation_energy_meV_per_Å2": 22.4, "exfoliation_energy_meV_per_atom": 83, "exfoliation_energy_from_a_better_stacking_meV_per_Å2": 24.8, "layer_band_gap_eV": 1.02, "layer_gap_is_direct": true, "layer_valence_top_at": "Γ", "layer_conduction_bottom_at": "Γ", "layer_band_gap_hse06_eV": 1.53, "layer_ionisation_energy_eV": 5.19, "layer_electron_affinity_eV": 4.17, "layer_magnetic_order": "none", "layer_thickness_between_outermost_nuclei_Å": 2.09, "layer_strain_when_freed_percent": {"least": -0.2, "greatest": 1.7}, "layer_spacing_in_the_crystal_Å": 5.44, "shortest_contact_between_layers_Å": 3.38}, "ground_state": {"method": "r²SCAN+rVV10", "program": "dft", "energy_above_hull_meV_per_atom": 14, "magnetic_order": "none"}, "notes_on_the_results": {"notes": ["By an estimate from runs of rigid layers, the crystal would gain 2.4 meV/Å² by sliding its layers to another stacking.", "Where the edges lie is less sure than the gap, since other valleys may come close.", "In HSE06, by the DFT code, at the same positions and without spin–orbit coupling, the layer's gap is 1.53 eV, direct or nearly so. The crystal's gap in HSE06 is 0.53 eV.", "The shortest contact between the crystal's layers is P–P, which may be partly a chemical bond, unlike those in the van der Waals crystals of our tests.", "The remaining notes are on the crystal's structure and ground state.", "The crystal lies 14 meV per atom above another structure of this formula, in space group P2/c.", "In r²SCAN+rVV10, a gap as narrow as this crystal's is often half the real one, or less."]}, "run_times": {"this_property": ["r²SCAN+rVV10 single point, 7 runs (4 atoms): from 5 s (35 k-points, cell with vacuum) to 14 s (490 k-points) on 4 vCPUs (AMD EPYC), summing to 59 s.", "r²SCAN+rVV10 relaxation in a fixed cell, 4 runs (4 atoms, 70 k-points, cell with vacuum, 4 steps): 9 to 13 s each on 4 vCPUs (AMD EPYC), summing to 41 s.", "r²SCAN+rVV10 single point with band energies, 2 runs (4 atoms, 35 k-points, cell with vacuum): 7 s (bands at 5 k-points) and 9 s (bands at 69 k-points) on 4 vCPUs (AMD EPYC).", "HSE06 single point with band energies (4 atoms, 70 k-points, bands at 7 k-points): 9 s on 16 vCPUs (AMD EPYC).", "HSE06 single point with band energies, 2 runs (4 atoms, 180 k-points): 11 s (bands at 5 k-points) and 13 s (bands at 3 k-points) on 16 vCPUs (AMD EPYC).", "Together these used 17 vCPU-minutes."]}}